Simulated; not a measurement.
{"film": "amorphous InGaZnO₄ of low density (5.53 g/cm³)", "defect": "one H in an oxygen vacancy", "method": "Plane-wave PAW DFT in VASP 6.6.1, with the potentials In_d, Ga_d_GW, Zn, O and H, at 450 eV, in a periodic amorphous cell of about 72 metal atoms, made self-consistent at the one k-point (¼, ¼, ¼). Each run begins with a rough one in PBEsol, which in a charged cell gives a BRMIX warning, as it starts from neutral atoms. Every run is a single point at a structure that r²SCAN relaxed in our DFT code, in a cell that a learned potential had quenched. A defect's structure is a minimum from a search about one site. It needn't be the lowest there, nor its charge the stable one. The cell has one defect for about 100 O, and a uniform background cancels any charge. Its O are matched to the perfect film's by the least movement, which also names any vacant site, and a distance from the defect is from the nearest of that site and its H. r²SCAN and LAK are meta-GGAs, and HSE06 is a screened hybrid. A quadrupole coupling, as NMR sees it, is C_Q = eQV_zz/h, where V_zz is the largest principal value in size of the electric field gradient at the nucleus, with the atoms at rest and no spin. η is that tensor's asymmetry, from 0 to 1, and near 1 the sign of C_Q means little. Q is 2.85783 for ²H, −25.58 for ¹⁷O, 772 for ¹¹⁵In, 107 for ⁷¹Ga and 122 for ⁶⁷Zn, in mb (Pyykkö, Mol. Phys. 116, 1328, 2018), the last good to 8%. The cores are frozen, so their polarisation is left out. The atoms described are any H, any hydroxyl's O, the nearest metal to any H on metal and, where electrons are trapped, the nearby metal or pair of metals whose spheres gain most s electrons in r²SCAN. Beside an H, those must also match the metals that hold the electrons in our DFT code. If that leaves no O or no metal, the most changed one is added, which is that within 4 Å whose 1s level the defect moves most, up or down. In, Ga and Zn count as bonded to O within 2.65, 2.35 and 2.5 Å, and to H within 2.45, 2.2 and 2.25, and H to O within 1.3.", "film's_making": "The film is modelled by 8 cubic, periodic and stoichiometric cells of 168 atoms, with no surface and no hydrogen of their own. A learned potential cooled each from a melt, at 10 K/ps from 1,900 to 700 K, in a swollen box that it then released, which left it less dense, with wider voids. r²SCAN relaxed the cells to zero pressure, though a cube keeps a shear stress of about 1 GPa, and aged them: it put a vacancy (neutral, and +2) or a proton at each O, or a hydride beside each metal atom, relaxed, undid that and relaxed again, and kept any form that was over 0.04 eV lower with no O–O or metal–metal bond. A wider search can still find lower ones. A sputtered or ALD film isn't made so, and its structure may differ.", "known_errors": "Against PySCF's r²SCAN with all electrons in 11 small molecules, the gradients at In, Ga and Zn were on average 10 to 12% too small with the usual potentials, and 2 to 4% with semicore ones, which free the next s and p shells. With either they were about 4% too small at O, and 3% too large at H. In four cells of amorphous InGaZnO₄, semicore potentials raised In's by 10%, Ga's by 9% and Zn's by 4%. No value here is corrected for that. In five defects' cells with the usual potentials, a cutoff of 600 eV or four k-points moved an element's in r²SCAN by under 1% on average. No larger cell was tried, and no second code has repeated a film.", "lab_check": "Against seven measured couplings of Zn, Ga and O in crystalline oxides and hydroxides, r²SCAN's median miss was 20%, which misses our bar of 15%, LAK's 20% and HSE06's 18%. r²SCAN's were 20 to 26% too small at three Ga, 43% at the one Zn, and up to 17% too large at three O. With semicore potentials, which we tried afterwards, its median miss was 18%. We found none at In or H, or in a film.", "series": "Quadrupole couplings: single H atoms in oxygen vacancies in amorphous InGaZnO₄ of low density (5.53 g/cm³)", "cell": {"name": "cell 1, site 111", "atoms_with_no_defect": "In24 Ga24 Zn24 O96", "side_Å": 13.11, "film's_density_g/cm³": 5.53}, "charge": "−1", "hydrogen_is": "H on metal", "metals_about_the_vacant_site_in_the_perfect_film": "InGa2", "atoms_within_4_Å_of_the_defect_or_described_below,_by_their_numbers_in_this_cell,_xyz_in_Å": "the vacant site: 0.22 0.12 -0.06; H 167: 0.00 0.00 0.00; Ga 35: 0.58 -1.38 0.43; In 12: -0.28 0.35 -2.26; O 122: 0.23 2.20 -1.33; Ga 29: 1.54 2.33 -0.09; O 139: -0.08 -1.72 2.15; O 154: 2.40 -1.57 0.36; O 134: -0.14 -2.82 -0.54; O 95: -2.35 0.35 -1.74; O 94: -2.16 1.55 1.29; O 105: 3.09 1.26 0.06; O 114: 0.80 2.70 1.60; O 127: 1.97 0.07 2.71; Zn 54: -2.80 1.83 -0.51; Ga 40: -1.04 2.98 1.59; Zn 51: 3.13 -2.00 -1.31; Ga 36: 0.27 -3.01 -2.33; In 16: 3.70 -0.25 1.54; Zn 66: 1.81 -0.52 -3.55; Ga 41: 1.01 -1.18 3.57; O 112: -0.95 -1.93 -3.28", "about_this_form": ["Its H is bonded as at charge +1, and metals nearby trap the two further electrons. Except in Ga-rich films with no In, such forms nearly always lie over their site's form at +1 in HSE06, even with the Fermi level at the conduction edge.", "The film doesn't go back once this defect is undone, so its changes include a lasting rearrangement."], "nuclei": [{"nucleus": "²H of atom 167", "is": "an H on metal", "neighbours_(and_how_many_O_each_metal_has)": "Ga at 1.56 Å (3 O), In at 2.31 Å (4 O); nearest O at 2.58 and 2.76 Å", "C_Q_MHz": {"r²SCAN": 0.076, "LAK": 0.079, "HSE06": 0.076}, "η": {"r²SCAN": 0.12, "LAK": 0.13, "HSE06": 0.13}}, {"nucleus": "¹⁷O of atom 105", "is": "the most changed O within 4 Å", "neighbours_(and_how_many_O_each_metal_has)": "Ga at 1.88 Å (4 O), In at 2.12 Å (5 O), In at 2.20 Å (6 O)", "from_the_defect_Å": 3.09, "in_the_perfect_film": "Ga at 1.91 Å (4 O), Zn at 2.03 Å (4 O), In at 2.14 Å (5 O), In at 2.55 Å (6 O)", "moved_from_there_Å": 0.27, "in_the_perfect_film_in_r²SCAN": {"C_Q_MHz": 2.92, "η": 0.49}, "C_Q_MHz": {"r²SCAN": 4.81, "LAK": 4.49, "HSE06": 5.0}, "η": {"r²SCAN": 0.85, "LAK": 0.89, "HSE06": 0.81}}, {"nucleus": "⁷¹Ga of atom 35", "is": "the nearest metal to an H on metal", "neighbours": "O at 1.84, 1.87 and 1.87 Å; H at 1.56 Å; nearest metal Zn at 3.14 Å", "from_the_defect_Å": 1.56, "in_the_perfect_film": "O at 1.81, 1.83, 1.85 and 1.86 Å; nearest metal Zn at 2.85 Å", "moved_from_there_Å": 0.23, "in_the_perfect_film_in_r²SCAN": {"C_Q_MHz": 12.6, "η": 0.4}, "C_Q_MHz": {"r²SCAN": -20.5, "LAK": -20.2, "HSE06": -20.8}, "η": {"r²SCAN": 0.64, "LAK": 0.65, "HSE06": 0.65}}, {"nucleus": "¹¹⁵In of atom 12", "is": "a metal with a share of the trapped electrons", "neighbours": "O at 2.14, 2.14, 2.31 and 2.58 Å; H at 2.31 Å; nearest metal Zn at 2.60 Å", "from_the_defect_Å": 2.27, "in_the_perfect_film": "O at 2.11, 2.13, 2.14, 2.24, 2.28 and 2.32 Å; nearest metal Ga at 3.02 Å", "moved_from_there_Å": 0.27, "s_electrons_gained_in_r²SCAN": 0.19, "in_the_perfect_film_in_r²SCAN": {"C_Q_MHz": -158, "η": 0.35}, "C_Q_MHz": {"r²SCAN": -374, "LAK": -384, "HSE06": -399}, "η": {"r²SCAN": 0.84, "LAK": 0.81, "HSE06": 0.82}}, {"nucleus": "⁶⁷Zn of atom 66", "is": "a metal with a share of the trapped electrons", "neighbours": "O at 1.88, 2.14 and 2.14 Å; nearest metal In at 2.60 Å", "from_the_defect_Å": 3.89, "in_the_perfect_film": "O at 1.87, 1.90, 2.04 and 2.06 Å; nearest metal Zn at 2.93 Å", "moved_from_there_Å": 0.82, "s_electrons_gained_in_r²SCAN": 0.08, "in_the_perfect_film_in_r²SCAN": {"C_Q_MHz": 22.5, "η": 0.72}, "C_Q_MHz": {"r²SCAN": -29.8, "LAK": -30.6, "HSE06": -31.1}, "η": {"r²SCAN": 0.2, "LAK": 0.2, "HSE06": 0.19}}], "other_atoms_within_4_Å": {"columns": "the atom (and its neighbours), its distance from the defect in Å, C_Q in MHz in the perfect film in r²SCAN, the same here in r²SCAN, LAK and HSE06, and η here in r²SCAN", "rows": ["O 122 (InGaZn) 2.44 4.62 5.18 4.80 5.38 0.74", "Ga 29 (4 O) 2.57 14.0 -17.1 -17.3 -18.1 0.98", "O 139 (Ga3) 2.76 4.99 5.42 5.03 5.65 0.09", "O 154 (InGaZn) 2.79 -3.86 4.69 4.39 4.85 0.41", "O 134 (Ga2Zn) 2.87 4.78 5.27 4.90 5.48 0.29", "O 95 (In2Zn2) 2.95 -3.99 -4.13 -3.86 -4.39 0.33", "O 94 (Ga2Zn) 2.95 5.57 5.15 4.74 5.30 0.81", "O 114 (InGa2) 3.11 4.22 3.18 2.95 3.31 0.59", "O 127 (In2Ga) 3.28 4.54 4.92 4.55 5.13 0.64", "Zn 54 (4 O) 3.38 -15.7 -15.9 -16.1 -16.5 0.50", "Ga 40 (4 O) 3.53 12.7 11.9 11.7 12.3 0.69", "Zn 51 (4 O) 3.81 -14.0 38.9 39.7 39.7 0.81", "Ga 36 (4 O, was 5 O) 3.81 -20.7 -16.8 -16.8 -17.4 0.05", "In 16 (6 O) 3.85 228 -84 -82 -87 0.39", "Ga 41 (4 O) 3.89 -10.6 -14.9 -14.9 -15.5 0.38", "O 112 (InGa2Zn) 3.93 2.32 3.88 3.68 4.04 0.52"]}, "run_times": ["r²SCAN ground state, with core levels and field gradients, in VASP, 2 runs (168 atoms): 510 to 1,008 s each on 16 vCPUs (AMD EPYC, Intel Xeon).", "LAK ground state, with core levels and field gradients, in VASP (168 atoms): 753 s on 16 vCPUs (AMD EPYC).", "HSE06 ground state, with core levels and field gradients, in VASP (168 atoms): 3,128 s on 16 vCPUs (AMD EPYC)."]}